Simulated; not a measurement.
{"formula": "MgZn3Se4", "space_group": "P-43m", "property": "point defect", "of": {"defect": "Se on Zn's site"}, "method": {"name": "r²SCAN supercell at one k-point, searched from several starting structures in PBEsol, corrected for its size, and set against HSE06's band edges", "program": "VASP 6.6.1, with our DFT code for the band edges and the permittivity, and pydefect 0.10.1 for the correction", "known_error": "This sort of defect wasn't checked systematically, but donors' levels deeper than 0.1 eV were 0.4 eV from measured ones on average, and anion vacancies' 0.6 eV; formation energies were 0.5 eV off for Schottky and Frenkel pairs, nearly all in halides, and a like calculation of neutral oxygen vacancies was 0.8 eV off."}, "notes": ["Only the nearest neighbours are listed, so longer bonds may be left out.", "The remaining notes are on the crystal's structure and ground state.", "The gap in r²SCAN is typically 20 to 30% too narrow, by our tests."], "caution": "Some of these results are doubtful; see the notes after them.", "values": {"stable_charges": null, "transition_levels": null, "formation_energy_with_fermi_level_at_valence_band_top_eV": null, "formation_energy_with_fermi_level_in_mid_gap_eV": null}, "structure": {"cell": {"a": 5.738}, "sites": [["Mg", "1a", 0, 0, 0], ["Zn", "3c", 0, 0.5, 0.5], ["Se", "4e", 0.2562, 0.2562, 0.2562]], "relaxed_in": "r²SCAN", "starting_structure": "an ordered model of a disordered alloy, made by putting other elements into a structure from the Materials Project or the Crystallography Open Database and relaxing it with the learned potential PET-OMat"}, "ground_state": {"method": "r²SCAN", "program": "our DFT code", "energy_above_hull_meV_per_atom": 14, "magnetic_order": "none"}, "notes_on_the_results": {"notes": ["Charges from +4 to −4 were calculated, in a supercell of 48 atoms whose images lie 9.9 Å apart. There, at one mean-value k-point, away from Γ, VASP relaxed 24 defect structures with PBEsol, and then, with r²SCAN, the best at each charge that the defect held. A relaxation stops, often at its first step in the second functional, once it is predicted to gain under 4 meV more in the first or 8 meV in the second, and that gain is counted. One that runs out of steps may have up to 50 meV left. The size correction (after Kumagai and Oba) uses a static permittivity of 8.8.", "The band edges are HSE06's, by our DFT code, 2.6 eV apart. Aligned by the mean electrostatic potential, HSE06's valence-band top lies 0.34 eV below r²SCAN's, and its conduction-band bottom 0.17 eV above r²SCAN's, whose gap is 2.12 eV with the supercell's settings. Unless it is said below, a deep level stays put while those edges move, so its depth changes by that edge's shift.", "The defect's levels aren't settled, since at a charge of −4 the whole cell rearranged. Started from the same rearrangement, the perfect supercell gains nothing that matters in PBEsol, so the rearrangement is the defect's own, and reaches too far for this cell.", "The study goes on without counting those runs of the defect, so none of the numbers below is settled. That leaves no calculated state at a charge of −4, though one there may be stable. It may lie far lower, so any formation energy below may be far too high, and any charge beyond those that were calculated is a guess. As the Fermi level rises through the gap, the defect's charge goes from +2 to +1, then 0, then −1, then −2. (+2/+1) lies 0.29 eV above the valence-band top and 2.34 eV below the conduction-band bottom. (+1/0) lies 0.70 eV above the valence-band top and 1.93 eV below the conduction-band bottom. (0/−1) lies 1.85 eV above the valence-band top and 0.79 eV below the conduction-band bottom. (−1/−2) lies 2.02 eV above the valence-band top and 0.61 eV below the conduction-band bottom.", "At a charge of +2, it has 4 Se at 2.57 to 2.61 Å, where Zn had 4 Se at 2.46 Å. At a charge of +1, with one unpaired electron and 78% of the atoms' spin on two Se, it has 4 Se at 2.53 to 3.05 Å, where Zn had 4 Se at 2.46 Å, and lies 0.5 Å off the site. At a charge of 0, it has 3 Se at 2.53 to 2.63 Å, where Zn had 4 Se at 2.46 Å (of which 1 Se is now 3.36 Å away), and lies 0.9 Å off the site. At a charge of −1, with one unpaired electron and 73% of the atoms' spin on two Se, it has 2 Se at 2.43 to 2.79 Å and 1 Mg at 2.73 Å, where Zn had 4 Se at 2.46 Å (of which 2 Se are now 3.00 to 3.47 Å away), and lies 1.2 Å off the site, and one Se atom has moved 0.7 Å away from the defect's site. At a charge of −2, it has 2 Se at 2.46 to 2.91 Å, 1 Zn at 2.55 Å and 1 Mg at 2.63 Å, where Zn had 4 Se at 2.46 Å (of which 2 Se are now 3.53 to 3.63 Å away), and lies 1.7 Å off the site, and one Se atom has moved 1.2 Å away from the defect's site.", "Formation energy, not settled: 1.77 eV with the Fermi level in mid-gap (0.77 eV at the valence-band top and 0.37 eV at the conduction-band bottom), under the conditions of growth that favour the defect most, with chemical potentials, counted from the elements at 0 K, of −0.03 eV for Se and −1.67 eV for Zn, in equilibrium with solid ZnSe from the Materials Project and solid MgSe₂ from the Materials Project. Under the conditions that favour it least, it costs 3.33 eV more. These energies put the crystal 14 meV per atom above its competing phases of other formulas, which is within the functional's error, so it is taken as level with them, which narrows the chemical potentials' range or fixes them.", "At a charge of −1 the defect can capture a hole from the valence-band top, which frees 1.85 eV. Its luminescence isn't settled, since its levels aren't, so these numbers are only for information. The atoms then move, by 8.2 amu^½ Å in mass-weighted distance, and give 0.80 eV to phonons, so the emission peaks at 1.04 eV. Of that relaxation, 0.10 eV is the correction for the cell's size, mostly for the ions' polarisation beyond it. The motion and its forces are only those within the cell. By the forces that set off that motion, the phonons' mean energy is 14 meV, and so the Huang–Rhys factor is 56. That makes the band 0.25 eV wide at half its height in the cold, and 0.49 eV at 300 K. The two states' parabolas cross 0.34 eV up, which is the classical barrier to capture without light. Any error in HSE06's gap passes into these energies.", "At a charge of −4 at least one starting structure didn't settle, or rearranged the whole cell, and is left out. That near the valence-band top, and at so high a charge, (+2/+1) may not lie in the gap at all, given the error of the correction for the cell's size.", "These further numbers aren't settled. A state at a charge of −4 isn't counted, since the whole cell rearranged. If it is counted, then by r²SCAN's own states, at +3, +2, +1, 0, −1, −2, −3 and −4, the uncounted state at a charge of −4 misses being stable by 0.85 eV.", "Another form of this crystal is 2 meV per atom lower, so this one may be unstable to a distortion that this supercell can't hold."]}, "run_times": {"this_property": ["Our DFT code, r²SCAN single point (8 atoms, 54 k-points): 3 s on 4 vCPUs (AMD EPYC 9R45).", "Our DFT code, HSE06 single point (8 atoms, 54 k-points): 18 s on 16 vCPUs (AMD EPYC).", "Our DFT code, r²SCAN single point with band energies (8 atoms, 5×5×5 k-mesh, bands at 4 k-points): 8 s on 4 vCPUs (AMD EPYC).", "Our DFT code, r²SCAN DFPT Γ-point phonons, permittivity and Born charges with their ground state (8 atoms, 5×5×5 k-mesh, further k-points of its own for the field's response): 76 s on 4 vCPUs (Intel Xeon 6975P-C).", "pydefect, finite-size charge corrections, 28 runs: 2 to 3 s each on 4 vCPUs, summing to 63 s.", "Its runs, timed or not, include those on the perfect crystal, and any on an element, but not those behind its hull of competing phases."]}}